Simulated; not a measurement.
{"reaction": "GeF4(py) → GeF4 + pyridine", "what": "Loss of py from tetrafluoro(pyridine)germanium as a neutral molecule, in the gas", "ligands": {"py": "pyridine"}, "about": "Each species is calculated as one uncharged molecule in vacuum, in its lowest form found, whatever its form in a real solid, liquid or vapour. Molecules are chosen to fill series, and some have never been made.", "series": ["Loss of py from MF4(py) as a neutral molecule, in the gas", "Loss of L from GeF4L as a neutral molecule, in the gas"], "method": {"program": "The DFT code, in Gaussian basis sets, with all electrons and scalar relativity (X2C).", "structures": "Shapes, conformers and spins were searched with the learned potential OrbMol-v2. The lowest few of each spin were then relaxed in PBE0-D3(BJ), which also gave the harmonic vibrations. That used x2c-TZVPPall on C and H, and the energies' basis on other atoms.", "energies": "Single points on those structures, each with a search for lower electronic states, in x2c-TZVPPall (quadruple zeta from K on) with added diffuse functions, and with no counterpoise correction. Open shells are unrestricted, and so is a singlet where that lowers it. Each species has the spin that is lowest in ωB97M-V, which is the main method. ωB97M(2) is a double hybrid.", "CCSD(T)": "On restricted Hartree–Fock orbitals, in x2c-TZVPPall, plus MP2's change on going to x2c-QZVPPall with added diffuse functions. Hf to Hg instead have cc-pwCVTZ-PP and cc-pwCVQZ-PP, with core potentials. The valence is correlated, with any shells just under it, and the rest is frozen. It isn't extrapolated to a complete basis.", "thermal_terms": "An ideal gas at 1 bar, of rigid rotors with PBE0-D3(BJ)'s unscaled harmonic vibrations. The entropy of modes under about 100 cm⁻¹ is damped by Grimme's formula. Only one conformer counts, so entropies and free energies of floppy molecules are rough. All the methods share these terms, and the spin–orbit shift.", "charges_and_bond_orders": "Intrinsic charges and spin populations come from the DFT code's own form of intrinsic atomic orbitals, and bond orders are Wiberg–Mayer indices in similar orbitals.", "spin_orbit_coupling": "Only degenerate radicals' first-order lowering is counted, from their PBE0 orbitals, or for a free atom from the DFT code's built-in PBE atom."}, "check_against_measurements": "This reaction counts as unchecked, as the check had too few cases like it. On 25 measured binding enthalpies of neutral ligands (mostly CO on transition metals, and amines and ethers on group 13), ωB97M-V is off by a mean of 13 kJ/mol (12%), and misses the marks that were set beforehand.", "check_of_the_search": "Of 139 random reactions that were searched again, with 2.5 times the effort and other random starts, 0 of 263 species and 2 of 32 saddles came out over 4 kJ/mol lower. The largest fall in a barrier was 41 kJ/mol (13%). The reaction enthalpies moved by a mean of 0.1 kJ/mol (0.04%). That leaves out 1 whose repeat hadn't ended.", "products_less_reactants": {"enthalpy_at_298_K_kJ_per_mol": {"ωB97M-V": 77.1, "PBE0-D3(BJ)": 74.9, "r²SCAN-D4": 82.2, "ωB97M(2)": 75.3, "CCSD(T)": 73.7}, "agreement": "The 5 values agree on its sign. They span 8 kJ/mol, or 11% of ωB97M-V's.", "its_parts_kJ_per_mol": {"ωB97M-V electronic energy": 84.4, "spin–orbit shift": 0.0, "PBE0-D3(BJ) zero-point energy": -6.9, "heating to 298 K": -0.5}, "PBE0-D3(BJ)_entropy_at_298_K_J_per_mol_K": 145, "ωB97M-V_Gibbs_energy_at_1_bar_kJ_per_mol": {"298 K": 34, "500 K": 3, "700 K": -28}, "D3(BJ)_dispersion's_part_of_PBE0's_value_kJ_per_mol": 11.8}, "the_broken_bond_in_PBE0-D3(BJ)": {"ligand": "py", "distances_Å": {"Ge–N": 2.116}, "bond_order": 0.41, "relaxed_force_constant_N_per_m": 90, "ligand's_intrinsic_charge_e": 0.3, "ligand's_Bader_charge_e": 0.18, "electronic_energy_to_part_the_unrelaxed_fragments_kJ_per_mol": 166, "their_relaxation_afterwards_kJ_per_mol": {"the rest": -81, "the ligand": -2}}, "ceilings_on_the_rate": {"method": "A rough ceiling, as no path was searched: the equilibrium constant, times the rate at which the two products would rejoin if every collision of hard spheres 5 Å across did so, and at most kT/h. A barrier to rejoining, a change of spin or the need to line up makes the real rate lower, perhaps by powers of ten. It's the forward rate alone, in the high-pressure limit, so a small molecule at a reactor's pressure can be far slower, and a surface far faster. The rates aren't checked against measurements, and an error of 10 kJ/mol changes one 8-fold at 300 °C. The methods share their entropies, whose error can be tenfold too, and isn't in the spread.", "200 °C": {"log10_of_the_rate_per_s": {"ωB97M-V": 9.0, "PBE0-D3(BJ)": 9.2, "r²SCAN-D4": 8.4, "ωB97M(2)": 9.2, "CCSD(T)": 9.4}, "spread_across_methods_in_powers_of_ten": 0.9, "in_ωB97M-V": {"set_by": "the products' parting", "ΔH_kJ_per_mol": 74, "log10_of_the_prefactor_of_exp(−ΔH/RT)_per_s": 17.2}}, "300 °C": {"log10_of_the_rate_per_s": {"ωB97M-V": 10.5, "PBE0-D3(BJ)": 10.7, "r²SCAN-D4": 10.0, "ωB97M(2)": 10.6, "CCSD(T)": 10.8}, "spread_across_methods_in_powers_of_ten": 0.8, "in_ωB97M-V": {"set_by": "the products' parting", "ΔH_kJ_per_mol": 73, "log10_of_the_prefactor_of_exp(−ΔH/RT)_per_s": 17.1}}, "400 °C": {"log10_of_the_rate_per_s": {"ωB97M-V": 11.5, "PBE0-D3(BJ)": 11.7, "r²SCAN-D4": 11.1, "ωB97M(2)": 11.6, "CCSD(T)": 11.8}, "spread_across_methods_in_powers_of_ten": 0.7, "in_ωB97M-V": {"set_by": "the products' parting", "ΔH_kJ_per_mol": 71, "log10_of_the_prefactor_of_exp(−ΔH/RT)_per_s": 17.0}}}, "species": [{"species": "GeF4(py)", "name": "tetrafluoro(pyridine)germanium", "formula": "C5H5F4GeN", "spin": "singlet", "starts_relaxed": {"by the learned potential": 40, "by DFT, until clearly higher": 3}, "in_PBE0-D3(BJ)": {"bonds_to_the_centre": [{"ligand": "F", "count": 4, "distances_Å": {"Ge–F": 1.722}, "bond_order": 0.64, "relaxed_force_constant_N_per_m": 418, "ligand's_intrinsic_charge_e": -0.55}, {"ligand": "py", "count": 1, "distances_Å": {"Ge–N": 2.116}, "bond_order": 0.41, "relaxed_force_constant_N_per_m": 90, "ligand's_intrinsic_charge_e": 0.3}], "angles_degrees": {"F–Ge–F": [95, 96, 116, 120, 121], "F–Ge–N": [84, 85, 180]}, "centre's_charge_e": {"intrinsic": 1.91, "Bader": 2.7}, "dipole_moment_D": 8.78, "highest_filled_level_eV": -8.92, "orbital_gap_eV": 6.57, "zero_point_energy_kJ_per_mol": 266.8, "entropy_at_298_K_J_per_mol_K": 439, "strongest_harmonic_infrared_bands_[cm⁻¹,km/mol]": [[305, 72], [328, 114], [709, 179], [728, 246], [1498, 42]], "atoms_Å": "Ge 0.000 0.000 0.000; F -0.223 1.699 -0.171; F 1.430 -0.496 0.822; F -1.059 -0.189 1.345; F -0.853 -1.105 -1.013; C 2.307 1.096 -1.508; C 3.224 1.324 -2.513; C 3.094 0.630 -3.705; C 2.049 -0.267 -3.848; C 1.169 -0.441 -2.796; N 1.301 0.231 -1.653; H 2.363 1.612 -0.560; H 4.024 2.034 -2.356; H 3.798 0.787 -4.513; H 1.908 -0.830 -4.760; H 0.336 -1.126 -2.848"}}, {"species": "GeF4", "name": "germanium tetrafluoride", "formula": "F4Ge", "spin": "singlet", "starts_relaxed": {"by the learned potential": 16, "by DFT, until clearly higher": 3}, "in_PBE0-D3(BJ)": {"bonds_to_the_centre": [{"ligand": "F", "count": 4, "distances_Å": {"Ge–F": 1.686}, "bond_order": 0.72, "relaxed_force_constant_N_per_m": 540, "ligand's_intrinsic_charge_e": -0.51}], "angles_degrees": {"F–Ge–F": [109]}, "centre's_charge_e": {"intrinsic": 2.05, "Bader": 2.73}, "dipole_moment_D": 0.0, "highest_filled_level_eV": -12.75, "orbital_gap_eV": 10.66, "zero_point_energy_kJ_per_mol": 25.7, "entropy_at_298_K_J_per_mol_K": 303, "strongest_harmonic_infrared_bands_[cm⁻¹,km/mol]": [[265, 124], [795, 334]], "atoms_Å": "Ge 0.000 0.000 0.000; F 1.228 -0.919 -0.701; F 0.504 1.603 0.133; F -0.352 -0.608 1.533; F -1.380 -0.076 -0.965"}}, {"species": "pyridine", "name": "pyridine", "formula": "C5H5N", "smiles": "c1ccncc1", "spin": "singlet"}], "run_times": ["search over shapes, conformers and spins, with the learned potential OrbMol-v2, 3 runs (5 to 16 atoms): 12 to 105 s each on 4 vCPUs (AMD EPYC).", "PBE0-D3(BJ) relaxations and vibrations, in the DFT code (16 atoms): 424 s on 8 vCPUs (AMD EPYC).", "single points in four functionals, with PBE0's charges and bond orders, in the DFT code (16 atoms): 134 s on 8 vCPUs (AMD EPYC).", "PBE0-D3(BJ) relaxations and vibrations, in the DFT code, 2 runs (5 to 11 atoms): 23 to 91 s each on 4 vCPUs (AMD EPYC).", "single points in four functionals, with PBE0's charges and bond orders, in the DFT code, 2 runs (5 to 11 atoms): 18 to 44 s each on 4 vCPUs (AMD EPYC).", "CCSD(T) in a triple-zeta basis, and MP2 in a quadruple-zeta one, in the DFT code, 2 runs (11 to 16 atoms): 17 to 872 s each on 16 vCPUs (AMD EPYC).", "CCSD(T) in a triple-zeta basis, and MP2 in a quadruple-zeta one, in the DFT code (5 atoms): 12 s on 8 vCPUs (AMD EPYC).", "PBE0-D3(BJ) single points of the two unrelaxed fragments, in the DFT code (5 atoms): 11 s on 4 vCPUs (AMD EPYC)."]}